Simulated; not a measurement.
{"step": "TiBr4* → TiBr3* + Br*", "covered_by": "Ti*, 26 in the cell, or 19.0 a nm²", "face": "γ-TiAl(110)", "about": "Part of a network of reactions for the thermal atomic layer deposition of TiAl on itself. The slab was cut from the crystal at rev-vdW-DF2's lattice (a = 2.808, c = 4.064 Å), and is 8.4 Å thick, with its lowest 57% of atoms held and Al outermost. Its indices are those of the usual four-atom cell, whose a is √2 times that one. In rev-vdW-DF2 it had the lowest surface energy, by only 1 to 3%, of 8 endings of 5 low-index faces that aren't polar, each in its smallest cell, at chemical potentials midway between those of the film's equilibria with its two neighbouring solids. In rev-vdW-DF2's tests of this slab with Cl, CO and an adatom, a finer k-mesh than the energies' moved an energy of adsorption by up to 0.02 eV (1.3%), a wider cell (where the site was the same) by 0.02 eV (1.4%), and more held layers by 0.09 eV (6.0%), where the percentages are of those energies' mean size. The film is taken to be this form of the crystal, though it may grow in another, or be amorphous. The clean slab has no moment in rev-vdW-DF2, but r²SCAN+rVV10 has a magnetic state that is 5 meV an atom lower, which isn't used.", "method": "Plane-wave PAW DFT in our DFT code. rev-vdW-DF2 made the structures and vibrations, from starts that learned potentials proposed, and r²SCAN+rVV10, optB88-vdW and RPBE are single points on those structures. optB88-vdW is close kin to rev-vdW-DF2, so their agreement shows little. RPBE has no dispersion, so it binds large fragments too weakly, to the slab and to each other. A star marks what is adsorbed. Energies are electronic, with no zero-point energy unless they say so. PET-MAD ran with D3 dispersion. The slab is Al48Ti36, with its lowest 48 atoms held, in a cell of 1.37 nm² by 27.5 Å, with a dipole correction. Its k-mesh is 2×2 shifted for structures and 3×3 for energies, which are extrapolated from a Gaussian smearing of 0.2 eV. Each energy had a search for lower electronic states. rev-vdW-DF2's also tested for a magnet, and the other methods have spin only where it found one. In a bond or a structure the slab's atoms are marked (s) and the layer's (l), and z is from the slab's highest atom under the layer alone. Atoms count as bonded within 1.22 times the sum of their covalent radii plus 0.1 Å, and hollows of different stacking aren't told apart. Wavenumbers are with the slab held still, so by the reduced mass the stretch of a bond to one of its atoms is too low, by up to about half where that atom is much the lighter. The layer is held still too, so the stretch of a heavy atom's bond to one of its light atoms can be several times too low. The layer serves as the surface. Its atoms stay near their places in the lowest arrangement found in which all touch the slab, and none of the slab's moves by over about 1.8 Å. Each energy is taken against that layer alone. Whatever the equation names is added to the whole layer. Whether such a layer would form, or last at a process's temperature, isn't tested here. Each reactant and product is at its lowest found, in a cell of its own with the whole layer.", "the_layer_alone_in_rev-vdW-DF2": {"copies_by_their_bonds": {"Ti to 4 Al and 1 Ti": 12, "Ti to 1 Al": 10, "Ti to 2 Al": 4}, "contacts_of_bonding_length_between_copies": {"Ti–Ti": 82}}, "search": "The learned potential PET-MAD began 18 scans and 40 guesses with the bonds half made, and refined the lowest. DFT tried 2 of its lowest paths, and a lower one may exist. Moves between sites are taken to be faster than the step.", "known_errors": ["Against 15 barriers of small molecules on Ru, Rh, Ir and NiAl, derived from measurements (three are those of functionals that match molecular beams, one of them RPBE), the mean absolute error was 0.41 eV (46% of the mean size) in rev-vdW-DF2, 0.50 (55%) in r²SCAN+rVV10, 0.35 (39%) in optB88-vdW and 0.16 (18%) in RPBE. On average rev-vdW-DF2 put the 7 from the gas 0.56 eV (77%) too low, the 5 splittings on the surface 0.29 eV (31%) too low and the 3 recombinations 0.28 eV (22%) too high. In rev-vdW-DF2, 29 differences between them of over 0.2 eV (0.87 on average) were 58% off, and 86% had the right sign. So rev-vdW-DF2 missed our pass mark (0.2 eV and 25%, with differences under 50% off and 85% right in sign). RPBE met it. Trends between faces are barely tested. No measured case had a halogen, a precursor or a large ligand, or was on Mo or a silicide.", "In all 26 whole reactions that were checked against tabulated enthalpies (of metal halides, carbonyls and RuO₄), all four methods put the way from the gaseous precursor to the film too far uphill, by a mean 1.6 to 1.9 eV a molecule (47% to 57% of the mean size). Their spread doesn't show this error, and how it's shared among the steps is unknown.", "That check is of clean faces. Among spectators only two values were checked, water's binding among O on Ru and CO's barrier to burning among O on Rh (with 0.44 of a layer, against the measured 0.5), and the mean absolute error was 0.18 eV (20% of the mean size) in rev-vdW-DF2, 0.33 (37%) in r²SCAN+rVV10, 0.18 (21%) in optB88-vdW and 0.27 (30%) in RPBE. These are too few for a pass.", "A lower arrangement may exist. A fragment that is no step's reactant has seldom had such a start.", "Of 161 random states and tops on covered faces, a search twice as long from another seed found one lower by over 0.1 eV for 29 (18%), by 1.12 eV at most, and only a higher one for 25. It found one for 1 of the 2 that had none.", "In 14 random cases with no spin in the narrower cells, VASP's r²SCAN+rVV10 gave the saddles' heights over their two ends within 0.008 eV of this program's on average (1.0% of their mean size), and 0.04 eV at worst."], "outcome": "On the lowest proposed path DFT found no saddle, and its start relaxed straight to the products. The top is no stationary point: DFT relaxed it with its reacting coordinates held where PET-MAD's path was highest, and with springs on any other bond within the adsorbate that was about to part. Its distances from the slab were held too, as a first relaxation slid away from that point or was otherwise unsound.", "in_rev-vdW-DF2": {"apart": {"TiBr4*": "Ti to 5 Ti; Br to 2 Ti (×3); Br to 3 Ti"}, "along_the_path": {"top": {"eV_against_the_top_on_the_structures_mesh": 0.0, "parting_Ti1–Br4_Å": 3.02, "bonded": "Ti to 6 Ti; Br to 3 Ti (×3); Br to 2 Ti"}, "after": {"eV_against_the_top_on_the_structures_mesh": -0.09, "parting_Ti1–Br4_Å": 3.56, "bonded": "Ti to 5 Ti; Br to 3 Ti (×3); Br to 2 Ti"}}, "at_the_top": {"bonds_to_the_slab_Å": {"Ti1–Ti(l)": [2.58, 2.67, 2.77, 2.77, 3.08, 3.38], "Br2–Ti(l)": [2.66, 2.71, 2.99], "Br3–Ti(l)": [2.64, 2.73, 2.94], "Br4–Ti(l)": [2.63, 2.74, 2.81], "Br5–Ti(l)": [2.55, 2.87]}, "own_bonds_Å": {"Ti1–Br2": 3.05, "Ti1–Br3": 2.93, "Ti1–Br4": 3.02, "Ti1–Br5": 2.8}, "bader_charge_e": "not given, as its basins were doubtful", "work_function_eV": {"the_layer_alone": 3.67, "with_it": 3.89}, "wavenumbers_cm-1": "28 41 51 63 67 82 88 95 137 139 143 145 148 169 188", "structure_Å": "Ti1 0.00 0.00 3.13; Br2 -1.96 1.86 4.55; Br3 1.84 1.81 4.52; Br4 -2.09 -1.68 4.50; Br5 1.77 -1.71 4.46; Ti(l) 2.43 0.02 2.26; Ti(l) -1.76 -2.69 2.10; Ti(l) -2.53 -0.01 2.29; Ti(l) -0.02 1.49 0.80; Ti(l) -0.07 3.08 3.04; Ti(l) 0.02 -1.27 0.67; Ti(l) -2.48 2.80 2.12; Ti(l) 2.38 2.83 2.14; Ti(l) -4.17 -2.64 2.98; Ti(l) 1.93 -2.69 2.11"}}, "notes": ["Where a top lies below the reactants or the products, the barrier is only the rise to the higher of those."], "doubts": ["Some of these results are doubtful; see the notes after them."], "notes_on_the_results": {"doubts": ["TiBr4* moves distant atoms of the slab or the layer by up to 0.76 Å, so its energy may include a change of the face itself.", "TiBr4* has a moment, but r²SCAN+rVV10 would make the whole slab a magnet. So that method ran without spin, and its energy includes rev-vdW-DF2's change with spin, of -0.01 eV.", "In rev-vdW-DF2 2 of 3 starts of TiBr4* didn't stay as they were. The lowest of those became TiBr2* + 2 Br*, 1.37 eV below the given state, which may be short-lived.", "On PET-MAD 110 of 112 starts of TiBr4* broke up, so it may split as it lands. Its state is only the lowest that stayed whole.", "The top moves distant atoms of the slab or the layer by up to 0.73 Å, so its energy may include a change of the face itself."]}, "run_times": ["a search for a fragment's layers with the learned potential PET-MAD (112 atoms): 2,841 s on 16 vCPUs (AMD EPYC).", "anneals by molecular dynamics, and relaxations with a learned potential, and not DFT (110 atoms): 113 s on one shared H100.", "relaxations with a learned potential, and not DFT (110 atoms): 1 s on one shared H100.", "rev-vdW-DF2 relaxation of a slab in our DFT code, 2 runs (110 atoms): 293 to 498 s each on 16 vCPUs (AMD EPYC, Intel Xeon).", "rev-vdW-DF2 single point on a slab in our DFT code, with a search for lower electronic states, 4 runs (110 to 115 atoms): 116 to 600 s each on 16 vCPUs (AMD EPYC, Intel Xeon).", "a search for a fragment's poses with the learned potential PET-MAD (115 atoms): 1,660 s on 16 vCPUs (AMD EPYC).", "a search for a step's saddles with the learned potential PET-MAD (115 atoms): 1,992 s on 16 vCPUs (AMD EPYC).", "rev-vdW-DF2 search for a saddle and its ends in our DFT code, with the learned potential PET-MAD choosing the steps, 2 runs (115 atoms): 1,929 to 5,824 s each on 16 vCPUs (Intel Xeon).", "r²SCAN+rVV10 single point on a slab in our DFT code, with a search for lower electronic states, 2 runs (110 to 115 atoms): 227 to 737 s each on 16 vCPUs (AMD EPYC, Intel Xeon).", "optB88-vdW single point on a slab in our DFT code, with a search for lower electronic states, 2 runs (110 to 115 atoms): 69 to 70 s each on 16 vCPUs (AMD EPYC).", "RPBE single point on a slab in our DFT code, with a search for lower electronic states, 2 runs (110 to 115 atoms): 75 to 189 s each on 16 vCPUs (AMD EPYC, Intel Xeon).", "rev-vdW-DF2 relaxation of a held top in our DFT code, with the learned potential PET-MAD choosing the steps (115 atoms): 145 s on 16 vCPUs (AMD EPYC).", "rev-vdW-DF2 force constants of an adsorbate by finite differences in our DFT code (115 atoms): 1,459 s on 16 vCPUs (Intel Xeon)."]}